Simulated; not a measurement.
{"material": "Ti₂AlN on BeTe(110)", "family": "semiconductors under one contact", "design": {"semiconductor": "BeTe", "face": "(110)", "contact": "Ti2AlN"}, "name": "Ti₂AlN on BeTe(110)", "semiconductor": "BeTe", "semiconductor_face": "(110)", "contact": "Ti2AlN", "contact_structure": "MAX phase", "contact_space_group": "P6_3/mmc", "spin": "none, so any magnetic order is left out", "terminating_element": null, "segregated_element": null, "method": "Periodic cells of alternating semiconductor and contact, each with two interfaces and its own orientation of the contact, which takes the strain. The learned potential PET-MAD chose each cell's endings and arrangement. Our DFT code then relaxed all but the semiconductor's middle in r²SCAN (PAW, 480 eV). A barrier joins r²SCAN's Fermi level to the bulk's HSE06 band edges through the electrostatic potential in that middle, with spin–orbit coupling in the valence edge. It and the interface energy are means of the cell's two interfaces. The interface energy is against the bulk semiconductor and the strained contact, whose strain energy is the learned potential's, at the chemical potentials given, which are in the middle of any range that is left free, and against the pure element for any added atoms. That with no reservoir has each cell at the potentials that favour it least, of those that the two crystals allow. A relaxation has settled once its forces are under 0.12 eV/Å and the next step promises under 0.03 eV, or once they are under 0.35 eV/Å and two steps have gained under 0.03 eV.", "check_against_measurements": {"summary": "The calculated electron barriers were compared with 84 published values, for cleanly laid metals and a few silicides on 16 semiconductors, and their difference between two semiconductors under one contact was 0.42 eV off (root mean square), or 0.38 eV without two partly finished cases. Diamond, SiC, GaN and ZnO were then set aside, as their barriers had been 0.6 to 1.2 eV off in separate checks of changing the contact, and on the other eleven it was 0.30 eV off, against 0.58 eV for predicting none, with barriers that were 0.16 eV too low on average, and nearly 0.4 eV on ZnS, ZnTe and CdTe. The difference between two contacts on one III–V crystal was worse than predicting none, and so was that between two nitrides or other such compounds on Si or Ge. On Ge, counting a later comparison, six of the seven contacts that were calculated under 0.35 eV measure 0.49 to 0.60. The ordered alloys, InAs, GaSb, AlSb, AlP, BP, BAs, BeTe, CdSe, the polar faces of CdS, compound contacts on any of these but Si and Ge, hole barriers, interface energies and the effect of changing the face are unchecked.", "properties": {"electron barrier": {"bar": "missed, with an error in a change of 0.42 eV, against a bar of 0.40 and 1.50 for predicting no change, once two partly finished cases are counted", "least_change_taken_as_resolved": "0.45 eV"}}, "failed": {"a barrier's change between two contacts on one III–V crystal": "an error in a change of 0.22 eV, against a bar of 0.40 and 0.17 for predicting no change", "a barrier's change between two nitrides or other such compounds on Si or Ge": "an error in a change of 0.36 eV, against a bar of 0.40 and 0.26 for predicting no change"}}, "notes": ["every interface is clean and at 0 K; the search lets the outer 3 to 4 Å of each crystal mix, which for a reactive metal can take up most or all of the contact, as that may be only 11 Å thick", "the search is short and can miss the lowest arrangement, and the barriers have no image lowering or band bending", "the k-mesh is shifted to leave out the zone's centre, so states at a band's very edge aren't sampled; a negative barrier means that the Fermi level lies in the band, and its size is rough", "VASP supplied the band edges' small steps from the k-mesh to the true extrema, and the spin–orbit shift"], "caution": "Some of these results are doubtful; see the notes after them.", "electron_barrier_eV": 1.69, "hole_barrier_eV": 0.72, "hse06_band_gap_eV": 2.41, "interface_energy_J_per_m2": -0.09, "interface_energy_with_no_reservoir_J_per_m2": 2.18, "values_are": "means over the cells", "cells_without_a_result": 0, "barrier_standard_error_eV": 0.33, "barrier_standard_error_is": "from these cells' scatter", "chemical_potentials_against_the_elements_eV": {"Be": -0.47, "Te": -0.47, "Ti": -0.86, "Al": -1.73, "N": -1.73}, "cells": [{"contact_face": "(0001)", "contact_strains_percent": [7.0, 0.3], "area_angstrom2": 90.6, "formula": "Al22Be54N34Te60Ti66", "electron_barrier_eV": 2.03, "hole_barrier_eV": 0.38, "interface_energy_J_per_m2": -0.12, "rough_electron_barriers_at_the_semiconductors_upper_and_lower_faces_from_the_field_in_its_middle_eV": [1.89, 2.16], "k_mesh": [4, 2, 1], "largest_force_eV_per_angstrom": 0.059, "relaxation_settled": true, "thickest_mixed_layer_angstrom": 0.0, "contact_atoms": 122, "contact_atoms_over_3.6_angstrom_from_the_semiconductors": 87, "structure_from_the_learned_potential": {"lattice_angstrom": [[8.005, 0.0, 0.0], [0.0, 11.32, 0.0], [2.399, 5.378, 48.144]], "species": ["Ti", "Ti", "Ti", "Ti", "Ti", "Ti", "Ti", "Ti", "Ti", "Ti", "Ti", "N", "N", "N", "N", "N", "N", "N", "N", "N", "N", "N", "Ti", "Ti", "Ti", "Ti", "Ti", "Ti", "Ti", "Ti", "Ti", "Ti", "Ti", "N", "Be", "Te", "Te", "Te", "Be", "Te", "Be", "Te", "Te", "Be", "Te", "Te", "Be", "Be", "Te", "Te", "Be", "Te", "Be", "Te", "Be", "Be", "Be", "Be", "Be", "Be", "Te", "Te", "Te", "Te", "Te", "Te", "Te", "Te", "Be", "Be", "Be", "Be", "Te", "Te", "Te", "Te", "Be", "Be", "Be", "Be", "Te", "Te", "Te", "Te", "Be", "Be", "Be", "Be", "Te", "Te", "Te", "Te", "Be", "Be", "Be", "Be", "Te", "Te", "Te", "Te", "Be", "Be", "Be", "Be", "Te", "Te", "Te", "Te", "Be", "Be", "Be", "Be", "Te", "Te", "Te", "Te", "Be", "Be", "Be", "Be", "Te", "Te", "Te", "Te", "Be", "Be", "Be", "Be", "Be", "Be", "Be", "Be", "Te", "Te", "Te", "Te", "Be", "Be", "Te", "Te", "Be", "Te", "Te", "Te", "Te", "Te", "Be", "Te", "Ti", "Ti", "Ti", "Ti", "Ti", "Ti", "Ti", "Ti", "Ti", "Ti", "Ti", "N", "N", "N", "N", "N", "N", "N", "N", "N", "N", "N", "Ti", "Ti", "Ti", "Ti", "Ti", "Ti", "Ti", "Ti", "Ti", "Ti", "Ti", "Al", "Al", "Al", "Al", "Al", "Al", "Al", "Al", "Al", "Al", "Al", "Ti", "Ti", "Ti", "Ti", "Ti", "Ti", "Ti", "Ti", "Ti", "Ti", "Ti", "N", "N", "N", "N", "N", "N", "N", "N", "N", "N", "N", "Ti", "Ti", "Ti", "Ti", "Ti", "Ti", "Ti", "Ti", "Ti", "Ti", "Ti", "Al", "Al", "Al", "Al", "Al", "Al", "Al", "Al", "Al", "Al", "Al"], "cartesian_positions_angstrom": [[3.957, 11.338, -18.513], [6.158, 9.303, -18.476], [1.759, 2.117, -18.467], [4.695, 3.141, -18.46], [1.03, 10.34, -18.466], [6.879, 1.065, -18.45], [2.504, 5.202, -18.424], [3.265, 8.264, -18.433], [7.601, 4.164, -18.399], [5.455, 6.209, -18.397], [0.326, 7.249, -18.397], [2.763, 9.985, -17.418], [3.449, 1.754, -17.406], [6.38, 2.756, -17.359], [4.226, 4.854, -17.35], [5.671, 11.018, -17.361], [0.548, 0.733, -17.337], [2.03, 6.907, -17.318], [7.868, 8.983, -17.32], [1.297, 3.834, -17.295], [4.949, 7.948, -17.299], [7.118, 5.871, -17.261], [2.282, 0.342, -16.317], [5.078, 1.364, -16.311], [2.999, 3.475, -16.255], [1.62, 8.672, -16.245], [0.092, 2.426, -16.2], [4.528, 9.729, -16.195], [3.727, 6.522, -16.176], [0.8, 5.543, -16.169], [6.58, 7.74, -16.174], [7.299, 10.578, -16.166], [5.858, 4.385, -16.119], [6.161, 9.418, -15.024], [3.415, 11.149, -14.236], [2.032, 1.95, -14.131], [6.299, 2.156, -14.126], [5.778, 6.236, -14.092], [3.608, 5.056, -14.082], [1.891, 7.065, -14.022], [6.178, 9.515, -13.457], [0.149, 10.139, -12.27], [4.052, 10.0, -12.24], [1.981, 8.588, -11.992], [0.025, 4.39, -11.893], [3.909, 4.212, -11.839], [6.074, 3.031, -11.79], [1.878, 2.929, -11.7], [6.005, 7.179, -10.098], [6.017, 1.392, -10.022], [7.98, 11.24, -10.079], [2.009, 7.163, -10.008], [4.034, 11.303, -10.058], [1.987, 1.325, -9.96], [4.055, 5.799, -9.928], [7.957, 5.772, -9.923], [5.999, 8.437, -8.052], [6.012, 2.839, -8.003], [2.001, 2.833, -7.991], [2.001, 8.535, -7.995], [4.021, 9.912, -8.024], [7.984, 9.899, -8.015], [4.003, 4.251, -8.002], [0.008, 4.254, -7.984], [6.004, 7.075, -6.004], [6.004, 1.415, -6.004], [2.001, 7.075, -6.004], [2.001, 1.415, -6.004], [0.0, 0.0, -6.004], [0.0, 5.66, -6.004], [4.002, 0.0, -6.004], [4.002, 5.66, -6.004], [0.0, 9.905, -4.002], [0.0, 4.245, -4.002], [4.002, 9.905, -4.002], [4.002, 4.245, -4.002], [2.001, 2.83, -4.002], [2.001, 8.49, -4.002], [6.004, 2.83, -4.002], [6.004, 8.49, -4.002], [2.001, 1.415, -2.001], [2.001, 7.075, -2.001], [6.004, 1.415, -2.001], [6.004, 7.075, -2.001], [4.002, 5.66, -2.001], [4.002, 0.0, -2.001], [0.0, 5.66, -2.001], [0.0, 0.0, -2.001], [4.002, 4.245, 0.0], [4.002, 9.905, 0.0], [0.0, 4.245, 0.0], [0.0, 9.905, 0.0], [6.004, 8.49, 0.0], [6.004, 2.83, 0.0], [2.001, 8.49, 0.0], [2.001, 2.83, 0.0], [6.004, 7.075, 2.001], [6.004, 1.415, 2.001], [2.001, 7.075, 2.001], [2.001, 1.415, 2.001], [0.0, 0.0, 2.001], [0.0, 5.66, 2.001], [4.002, 0.0, 2.001], [4.002, 5.66, 2.001], [0.0, 9.905, 4.002], [0.0, 4.245, 4.002], [4.002, 9.905, 4.002], [4.002, 4.245, 4.002], [2.001, 2.83, 4.002], [2.001, 8.49, 4.002], [6.004, 2.83, 4.002], [6.004, 8.49, 4.002], [2.001, 1.415, 6.004], [2.001, 7.075, 6.004], [6.004, 1.415, 6.004], [6.004, 7.075, 6.004], [4.002, 5.66, 6.004], [4.002, 0.0, 6.004], [0.0, 5.66, 6.004], [0.0, 0.0, 6.004], [4.006, 4.184, 7.986], [7.991, 9.914, 7.986], [4.01, 9.926, 7.995], [7.988, 4.247, 8.039], [2.0, 8.544, 7.965], [6.006, 8.505, 7.997], [1.95, 2.833, 8.023], [6.029, 2.739, 8.085], [4.026, 5.953, 9.526], [7.877, 11.339, 9.988], [4.082, 11.361, 10.01], [0.074, 5.646, 10.041], [2.015, 7.095, 9.978], [1.968, 1.388, 10.012], [6.044, 7.044, 10.047], [5.98, 1.518, 10.146], [1.982, 8.708, 11.777], [5.938, 8.669, 11.865], [3.947, 9.992, 11.983], [7.964, 9.943, 11.975], [1.29, 2.489, 11.974], [0.206, 4.496, 12.206], [5.955, 7.538, 14.253], [4.926, 4.018, 14.266], [1.359, 1.567, 14.256], [2.134, 7.69, 14.286], [1.017, 5.196, 14.341], [5.85, 0.524, 14.358], [6.367, 5.448, 16.286], [7.82, 0.293, 16.337], [0.595, 3.431, 16.356], [4.173, 7.49, 16.373], [5.631, 2.365, 16.407], [1.978, 9.52, 16.416], [3.434, 4.397, 16.431], [7.138, 8.532, 16.441], [2.786, 1.269, 16.45], [4.904, 10.587, 16.466], [1.257, 6.388, 16.489], [7.351, 2.005, 17.451], [2.248, 3.005, 17.492], [1.532, 11.269, 17.499], [3.682, 9.17, 17.511], [2.976, 6.109, 17.521], [6.61, 10.226, 17.513], [5.885, 7.142, 17.524], [5.155, 4.078, 17.54], [0.798, 8.167, 17.546], [0.035, 5.072, 17.554], [4.463, 0.966, 17.556], [6.864, 3.71, 18.599], [1.031, 1.656, 18.601], [4.68, 5.772, 18.616], [0.318, 9.906, 18.621], [6.158, 0.627, 18.622], [5.393, 8.843, 18.631], [7.568, 6.786, 18.636], [3.949, 2.682, 18.634], [2.492, 7.814, 18.643], [3.217, 10.893, 18.637], [1.761, 4.711, 18.654], [4.21, 7.482, 20.842], [1.294, 6.449, 20.847], [6.385, 5.418, 20.839], [4.943, 10.575, 20.84], [2.023, 9.549, 20.842], [7.118, 8.522, 20.841], [5.676, 2.349, 20.837], [2.745, 1.316, 20.836], [7.859, 0.3, 20.835], [3.485, 4.406, 20.843], [0.561, 3.358, 20.837], [2.491, 7.825, 23.044], [7.583, 6.795, 23.045], [4.676, 5.766, 23.05], [3.221, 10.913, 23.038], [0.308, 9.884, 23.042], [5.404, 8.855, 23.045], [3.948, 2.679, 23.042], [1.037, 1.65, 23.045], [6.132, 0.622, 23.042], [1.763, 4.734, 23.042], [6.858, 3.707, 23.05], [3.702, 9.202, 24.16], [0.789, 8.172, 24.161], [5.884, 7.142, 24.167], [4.43, 0.965, 24.159], [1.52, 11.258, 24.159], [6.611, 10.23, 24.162], [5.156, 4.051, 24.166], [2.247, 3.022, 24.162], [7.34, 1.993, 24.163], [2.974, 6.11, 24.162], [0.062, 5.081, 24.164], [4.182, 7.489, 25.279], [1.274, 6.456, 25.274], [6.368, 5.424, 25.284], [4.911, 10.574, 25.28], [2.002, 9.546, 25.275], [7.097, 8.518, 25.281], [5.639, 2.332, 25.279], [2.73, 1.306, 25.276], [7.825, 0.279, 25.276], [3.455, 4.393, 25.279], [0.548, 3.362, 25.28], [2.458, 7.843, 27.484], [7.575, 6.805, 27.472], [4.633, 5.767, 27.468], [3.188, 10.912, 27.501], [0.31, 9.904, 27.496], [5.371, 8.868, 27.484], [3.921, 2.654, 27.489], [1.023, 1.624, 27.496], [6.128, 0.615, 27.496], [1.736, 4.734, 27.476], [6.84, 3.671, 27.474]]}, "structure_relaxed_in_r2scan": {"lattice_angstrom": [[8.005, 0.0, 0.0], [0.0, 11.32, 0.0], [2.382, 5.377, 48.182]], "species": ["Ti", "Ti", "Ti", "Ti", "Ti", "Ti", "Ti", "Ti", "Ti", "Ti", "Ti", "N", "N", "N", "N", "N", "N", "N", "N", "N", "N", "N", "Ti", "Ti", "Ti", "Ti", "Ti", "Ti", "Ti", "Ti", "Ti", "Ti", "Ti", "N", "Be", "Te", "Te", "Te", "Be", "Te", "Be", "Te", "Te", "Be", "Te", "Te", "Be", "Be", "Te", "Te", "Be", "Te", "Be", "Te", "Be", "Be", "Be", "Be", "Be", "Be", "Te", "Te", "Te", "Te", "Te", "Te", "Te", "Te", "Be", "Be", "Be", "Be", "Te", "Te", "Te", "Te", "Be", "Be", "Be", "Be", "Te", "Te", "Te", "Te", "Be", "Be", "Be", "Be", "Te", "Te", "Te", "Te", "Be", "Be", "Be", "Be", "Te", "Te", "Te", "Te", "Be", "Be", "Be", "Be", "Te", "Te", "Te", "Te", "Be", "Be", "Be", "Be", "Te", "Te", "Te", "Te", "Be", "Be", "Be", "Be", "Te", "Te", "Te", "Te", "Be", "Be", "Be", "Be", "Be", "Be", "Be", "Be", "Te", "Te", "Te", "Te", "Be", "Be", "Te", "Te", "Be", "Te", "Te", "Te", "Te", "Te", "Be", "Te", "Ti", "Ti", "Ti", "Ti", "Ti", "Ti", "Ti", "Ti", "Ti", "Ti", "Ti", "N", "N", "N", "N", "N", "N", "N", "N", "N", "N", "N", "Ti", "Ti", "Ti", "Ti", "Ti", "Ti", "Ti", "Ti", "Ti", "Ti", "Ti", "Al", "Al", "Al", "Al", "Al", "Al", "Al", "Al", "Al", "Al", "Al", "Ti", "Ti", "Ti", "Ti", "Ti", "Ti", "Ti", "Ti", "Ti", "Ti", "Ti", "N", "N", "N", "N", "N", "N", "N", "N", "N", "N", "N", "Ti", "Ti", "Ti", "Ti", "Ti", "Ti", "Ti", "Ti", "Ti", "Ti", "Ti", "Al", "Al", "Al", "Al", "Al", "Al", "Al", "Al", "Al", "Al", "Al"], "cartesian_positions_angstrom": [[3.993, 11.352, -18.518], [6.184, 9.311, -18.478], [1.786, 2.13, -18.482], [4.729, 3.153, -18.483], [1.037, 10.357, -18.472], [6.912, 1.075, -18.468], [2.53, 5.224, -18.449], [3.288, 8.272, -18.458], [7.633, 4.171, -18.419], [5.476, 6.222, -18.419], [0.334, 7.248, -18.418], [2.786, 9.996, -17.429], [3.466, 1.75, -17.404], [6.403, 2.762, -17.363], [4.261, 4.868, -17.348], [5.696, 11.012, -17.345], [0.576, 0.736, -17.316], [2.036, 6.91, -17.316], [7.896, 8.983, -17.31], [1.327, 3.817, -17.295], [4.964, 7.936, -17.295], [7.149, 5.861, -17.266], [2.328, 0.336, -16.347], [5.12, 1.392, -16.316], [3.046, 3.491, -16.292], [1.659, 8.676, -16.294], [0.108, 2.404, -16.226], [4.534, 9.71, -16.204], [3.75, 6.513, -16.185], [0.854, 5.531, -16.173], [6.597, 7.742, -16.153], [7.31, 10.568, -16.131], [5.908, 4.42, -16.19], [6.158, 9.397, -15.015], [3.347, 11.089, -14.22], [2.068, 1.992, -14.168], [6.342, 2.03, -14.113], [5.769, 6.195, -14.109], [3.488, 5.09, -14.106], [1.841, 7.102, -14.044], [6.144, 9.5, -13.428], [0.106, 10.116, -12.22], [4.012, 9.993, -12.214], [1.95, 8.582, -11.974], [0.0, 4.38, -11.893], [3.89, 4.211, -11.873], [6.056, 3.015, -11.792], [1.866, 2.931, -11.706], [5.987, 7.157, -10.077], [5.993, 1.402, -10.006], [7.953, 11.25, -10.049], [1.986, 7.142, -10.007], [4.008, 11.317, -10.04], [1.962, 1.333, -9.961], [4.034, 5.777, -9.936], [7.936, 5.75, -9.914], [5.986, 8.438, -8.044], [5.999, 2.845, -7.989], [1.99, 2.832, -7.984], [1.993, 8.527, -7.997], [4.009, 9.911, -8.027], [7.971, 9.894, -8.009], [3.988, 4.25, -8.005], [-0.002, 4.252, -7.979], [6.004, 7.075, -6.004], [6.004, 1.415, -6.004], [2.001, 7.075, -6.004], [2.001, 1.415, -6.004], [0.0, 0.0, -6.004], [0.0, 5.66, -6.004], [4.002, 0.0, -6.004], [4.002, 5.66, -6.004], [0.0, 9.905, -4.002], [0.0, 4.245, -4.002], [4.002, 9.905, -4.002], [4.002, 4.245, -4.002], [2.001, 2.83, -4.002], [2.001, 8.49, -4.002], [6.004, 2.83, -4.002], [6.004, 8.49, -4.002], [2.001, 1.415, -2.001], [2.001, 7.075, -2.001], [6.004, 1.415, -2.001], [6.004, 7.075, -2.001], [4.002, 5.66, -2.001], [4.002, 0.0, -2.001], [0.0, 5.66, -2.001], [0.0, 0.0, -2.001], [4.002, 4.245, 0.0], [4.002, 9.905, 0.0], [0.0, 4.245, 0.0], [0.0, 9.905, 0.0], [6.004, 8.49, 0.0], [6.004, 2.83, 0.0], [2.001, 8.49, 0.0], [2.001, 2.83, 0.0], [6.004, 7.075, 2.001], [6.004, 1.415, 2.001], [2.001, 7.075, 2.001], [2.001, 1.415, 2.001], [0.0, 0.0, 2.001], [0.0, 5.66, 2.001], [4.002, 0.0, 2.001], [4.002, 5.66, 2.001], [0.0, 9.905, 4.002], [0.0, 4.245, 4.002], [4.002, 9.905, 4.002], [4.002, 4.245, 4.002], [2.001, 2.83, 4.002], [2.001, 8.49, 4.002], [6.004, 2.83, 4.002], [6.004, 8.49, 4.002], [2.001, 1.415, 6.004], [2.001, 7.075, 6.004], [6.004, 1.415, 6.004], [6.004, 7.075, 6.004], [4.002, 5.66, 6.004], [4.002, 0.0, 6.004], [0.0, 5.66, 6.004], [0.0, 0.0, 6.004], [4.012, 4.191, 7.993], [7.998, 9.91, 7.979], [4.011, 9.932, 7.992], [7.996, 4.246, 8.028], [2.01, 8.545, 7.955], [6.007, 8.513, 7.978], [1.96, 2.83, 8.024], [6.037, 2.747, 8.07], [4.032, 5.95, 9.55], [7.899, 11.318, 9.973], [4.089, 11.358, 9.998], [0.08, 5.667, 10.008], [2.024, 7.114, 9.972], [1.974, 1.382, 10.012], [6.051, 7.062, 10.03], [5.999, 1.499, 10.117], [2.007, 8.707, 11.787], [5.972, 8.682, 11.838], [3.978, 9.994, 11.976], [7.994, 9.959, 11.982], [1.268, 2.485, 11.975], [0.211, 4.51, 12.146], [5.968, 7.584, 14.26], [4.933, 4.064, 14.304], [1.282, 1.643, 14.278], [2.154, 7.669, 14.296], [0.834, 5.228, 14.335], [5.791, 0.59, 14.343], [6.387, 5.437, 16.333], [7.796, 0.287, 16.331], [0.578, 3.447, 16.397], [4.162, 7.464, 16.372], [5.617, 2.37, 16.434], [1.974, 9.545, 16.432], [3.419, 4.388, 16.463], [7.146, 8.549, 16.433], [2.782, 1.221, 16.414], [4.887, 10.569, 16.439], [1.244, 6.386, 16.482], [7.352, 1.989, 17.443], [2.244, 2.975, 17.471], [1.53, 11.267, 17.476], [3.684, 9.153, 17.474], [2.975, 6.107, 17.516], [6.601, 10.23, 17.49], [5.889, 7.135, 17.507], [5.143, 4.074, 17.548], [0.806, 8.167, 17.526], [0.045, 5.076, 17.569], [4.464, 0.952, 17.538], [6.861, 3.697, 18.62], [1.03, 1.637, 18.604], [4.674, 5.761, 18.635], [0.314, 9.897, 18.628], [6.152, 0.613, 18.626], [5.385, 8.834, 18.632], [7.56, 6.783, 18.648], [3.935, 2.648, 18.655], [2.491, 7.805, 18.64], [3.216, 10.88, 18.648], [1.76, 4.702, 18.663], [4.251, 7.497, 20.847], [1.327, 6.455, 20.852], [6.42, 5.424, 20.846], [4.972, 10.576, 20.841], [2.054, 9.546, 20.844], [7.148, 8.532, 20.84], [5.702, 2.343, 20.84], [2.772, 1.306, 20.842], [7.902, 0.292, 20.841], [3.523, 4.404, 20.849], [0.6, 3.347, 20.844], [2.489, 7.812, 23.046], [7.578, 6.786, 23.046], [4.669, 5.753, 23.049], [3.214, 10.895, 23.044], [0.302, 9.87, 23.047], [5.397, 8.843, 23.049], [3.941, 2.662, 23.043], [1.031, 1.636, 23.049], [6.126, 0.606, 23.045], [1.757, 4.719, 23.044], [6.852, 3.694, 23.051], [3.705, 9.197, 24.18], [0.793, 8.167, 24.174], [5.889, 7.14, 24.18], [4.431, 0.96, 24.173], [1.521, 11.251, 24.178], [6.614, 10.225, 24.177], [5.16, 4.047, 24.177], [2.251, 3.016, 24.175], [7.341, 1.99, 24.178], [2.978, 6.106, 24.174], [0.066, 5.078, 24.177], [4.194, 7.493, 25.31], [1.288, 6.464, 25.301], [6.38, 5.434, 25.306], [4.922, 10.582, 25.31], [2.013, 9.55, 25.306], [7.108, 8.525, 25.31], [5.647, 2.34, 25.305], [2.738, 1.312, 25.304], [7.83, 0.284, 25.305], [3.465, 4.398, 25.303], [0.559, 3.372, 25.304], [2.416, 7.828, 27.512], [7.545, 6.797, 27.497], [4.602, 5.753, 27.498], [3.156, 10.9, 27.527], [0.281, 9.889, 27.517], [5.352, 8.862, 27.507], [3.877, 2.649, 27.522], [0.994, 1.619, 27.519], [6.087, 0.602, 27.52], [1.697, 4.73, 27.5], [6.804, 3.672, 27.498]]}}, {"contact_face": "(0001)", "contact_strains_percent": [3.5, -4.9], "area_angstrom2": 90.6, "formula": "Al24Be53N37Te57Ti72", "electron_barrier_eV": 1.36, "hole_barrier_eV": 1.05, "interface_energy_J_per_m2": -0.06, "rough_electron_barriers_at_the_semiconductors_upper_and_lower_faces_from_the_field_in_its_middle_eV": [1.28, 1.44], "k_mesh": [6, 2, 1], "largest_force_eV_per_angstrom": 0.059, "relaxation_settled": true, "thickest_mixed_layer_angstrom": 0.0, "contact_atoms": 133, "contact_atoms_over_3.6_angstrom_from_the_semiconductors": 101, "structure_from_the_learned_potential": {"lattice_angstrom": [[0.0, 5.66, 0.0], [-16.009, 0.0, 0.0], [-0.866, -1.527, 46.92]], "species": ["Ti", "Ti", "Ti", "Ti", "Ti", "Ti", "Ti", "Ti", "Ti", "Ti", "Ti", "Ti", "N", "N", "N", "N", "N", "N", "N", "N", "N", "N", "N", "N", "Ti", "Ti", "Ti", "Ti", "Ti", "Ti", "Ti", "Ti", "Ti", "Ti", "Ti", "Ti", "Te", "Te", "Be", "Te", "Be", "Te", "Te", "Te", "Te", "Te", "Be", "Be", "Be", "Be", "Te", "Te", "Te", "Te", "Te", "Be", "Be", "Be", "Be", "Be", "Be", "Be", "Be", "Te", "Te", "Te", "Te", "Te", "Te", "Te", "Te", "Be", "Be", "Be", "Be", "Te", "Te", "Te", "Te", "Be", "Be", "Be", "Be", "Te", "Te", "Te", "Te", "Be", "Be", "Be", "Be", "Te", "Te", "Te", "Te", "Be", "Be", "Be", "Be", "Te", "Te", "Te", "Te", "Be", "Be", "Be", "Be", "Te", "Te", "Te", "Te", "Be", "Be", "Be", "Be", "Te", "Te", "Te", "Te", "Be", "Be", "Be", "Be", "Te", "Te", "Te", "Te", "Be", "Be", "Be", "Be", "Be", "Be", "Be", "Te", "Be", "Te", "Te", "Te", "Be", "Te", "Te", "Te", "Te", "Be", "Be", "N", "Ti", "Ti", "Ti", "Ti", "Ti", "Ti", "Ti", "Ti", "Ti", "Ti", "Ti", "Ti", "N", "N", "N", "N", "N", "N", "N", "N", "N", "N", "N", "N", "Ti", "Ti", "Ti", "Ti", "Ti", "Ti", "Ti", "Ti", "Ti", "Ti", "Ti", "Ti", "Al", "Al", "Al", "Al", "Al", "Al", "Al", "Al", "Al", "Al", "Al", "Al", "Ti", "Ti", "Ti", "Ti", "Ti", "Ti", "Ti", "Ti", "Ti", "Ti", "Ti", "Ti", "N", "N", "N", "N", "N", "N", "N", "N", "N", "N", "N", "N", "Ti", "Ti", "Ti", "Ti", "Ti", "Ti", "Ti", "Ti", "Ti", "Ti", "Ti", "Ti", "Al", "Al", "Al", "Al", "Al", "Al", "Al", "Al", "Al", "Al", "Al", "Al"], "cartesian_positions_angstrom": [[-15.989, 0.972, -18.988], [-15.992, 3.782, -18.983], [-2.675, 5.21, -18.947], [-13.298, 5.208, -18.935], [-2.681, 2.393, -18.936], [-13.282, 2.355, -18.918], [-10.647, 3.788, -18.905], [-7.993, 2.376, -18.888], [-7.986, 5.214, -18.888], [-5.341, 0.957, -18.895], [-5.342, 3.794, -18.892], [-10.644, 0.971, -18.889], [-0.868, 5.227, -17.871], [-0.907, 2.393, -17.819], [-14.217, 3.76, -17.814], [-11.548, 5.21, -17.782], [-6.243, 2.366, -17.751], [-14.207, 0.963, -17.78], [-8.888, 3.807, -17.75], [-3.586, 0.966, -17.765], [-3.558, 3.805, -17.745], [-6.222, 5.203, -17.703], [-8.901, 0.979, -17.705], [-11.544, 2.372, -17.695], [-15.098, 5.179, -16.722], [-1.807, 0.982, -16.69], [-15.156, 2.353, -16.661], [-12.466, 3.813, -16.598], [-9.803, 2.435, -16.556], [-1.74, 3.869, -16.598], [-7.153, 0.931, -16.539], [-4.444, 5.199, -16.591], [-9.803, 5.199, -16.544], [-4.469, 2.385, -16.534], [-7.143, 3.781, -16.525], [-12.413, 0.92, -16.452], [-0.486, 5.563, -14.581], [-2.65, 2.489, -14.514], [-8.371, 4.915, -14.493], [-13.634, 2.435, -14.482], [-11.393, 4.656, -14.489], [-6.227, 2.197, -14.39], [-10.197, 1.136, -14.207], [-8.036, 4.285, -12.098], [-4.041, 4.489, -12.053], [-11.921, 4.237, -12.032], [-5.939, 3.026, -11.967], [-9.97, 2.878, -11.83], [-13.951, 2.884, -11.901], [-2.139, 3.053, -11.742], [-15.992, 4.071, -11.759], [-6.015, 1.473, -10.066], [-13.96, 1.343, -10.042], [-9.981, 1.398, -9.98], [-2.042, 1.385, -10.004], [-7.982, 5.699, -10.035], [-11.954, 5.646, -9.993], [-4.053, 5.669, -9.97], [-0.006, 5.64, -9.955], [-14.004, 2.807, -8.022], [-6.01, 2.833, -8.008], [-2.012, 2.826, -8.004], [-9.985, 2.846, -7.978], [-7.996, 4.266, -8.034], [-11.994, 4.228, -8.013], [-4.018, 4.243, -7.993], [-16.004, 4.234, -7.964], [-14.008, 1.415, -6.004], [-10.006, 1.415, -6.004], [-6.004, 1.415, -6.004], [-2.001, 1.415, -6.004], [-12.007, 0.0, -6.004], [-8.005, 0.0, -6.004], [-4.002, 0.0, -6.004], [0.0, 0.0, -6.004], [-12.007, 4.245, -4.002], [-8.005, 4.245, -4.002], [-4.002, 4.245, -4.002], [0.0, 4.245, -4.002], [-10.006, 2.83, -4.002], [-6.004, 2.83, -4.002], [-2.001, 2.83, -4.002], [-14.008, 2.83, -4.002], [-10.006, 1.415, -2.001], [-6.004, 1.415, -2.001], [-2.001, 1.415, -2.001], [-14.008, 1.415, -2.001], [-8.005, 0.0, -2.001], [-4.002, 0.0, -2.001], [0.0, 0.0, -2.001], [-12.007, 0.0, -2.001], [-8.005, 4.245, 0.0], [-4.002, 4.245, 0.0], [0.0, 4.245, 0.0], [-12.007, 4.245, 0.0], [-6.004, 2.83, 0.0], [-2.001, 2.83, 0.0], [-14.008, 2.83, 0.0], [-10.006, 2.83, 0.0], [-6.004, 1.415, 2.001], [-2.001, 1.415, 2.001], [-14.008, 1.415, 2.001], [-10.006, 1.415, 2.001], [-4.002, 0.0, 2.001], [0.0, 0.0, 2.001], [-12.007, 0.0, 2.001], [-8.005, 0.0, 2.001], [-4.002, 4.245, 4.002], [0.0, 4.245, 4.002], [-12.007, 4.245, 4.002], [-8.005, 4.245, 4.002], [-2.001, 2.83, 4.002], [-14.008, 2.83, 4.002], [-10.006, 2.83, 4.002], [-6.004, 2.83, 4.002], [-2.001, 1.415, 6.004], [-14.008, 1.415, 6.004], [-10.006, 1.415, 6.004], [-6.004, 1.415, 6.004], [0.0, 0.0, 6.004], [-12.007, 0.0, 6.004], [-8.005, 0.0, 6.004], [-4.002, 0.0, 6.004], [-12.022, 4.163, 7.96], [-8.001, 4.254, 8.014], [-4.014, 4.279, 8.017], [-15.988, 4.225, 8.032], [-2.009, 2.866, 7.958], [-9.997, 2.838, 7.988], [-6.007, 2.843, 7.988], [-14.009, 2.765, 8.052], [-11.994, 5.56, 9.866], [-4.141, 0.22, 9.856], [-7.899, 0.167, 9.858], [-2.018, 1.436, 9.924], [-0.019, 5.651, 10.003], [-10.037, 1.341, 9.966], [-6.034, 1.663, 10.073], [-13.972, 1.279, 10.132], [-2.122, 2.808, 11.884], [-12.105, 3.997, 12.025], [-0.033, 4.196, 12.082], [-4.26, 4.824, 12.142], [-8.007, 4.963, 12.227], [-10.27, 1.807, 12.337], [-13.042, 1.824, 12.362], [-2.533, 2.118, 13.203], [-14.156, 3.692, 14.228], [-6.136, 5.075, 14.278], [-3.479, 0.838, 14.319], [-0.9, 2.256, 14.339], [-6.224, 2.23, 14.34], [-8.891, 0.872, 14.344], [-8.88, 3.619, 14.347], [-11.543, 5.186, 14.353], [-11.536, 2.295, 14.358], [-3.446, 3.596, 14.384], [-14.21, 0.881, 14.406], [-0.805, 5.126, 14.49], [-7.097, 3.664, 15.478], [-7.086, 0.834, 15.483], [-9.767, 5.098, 15.488], [-4.416, 2.234, 15.493], [-12.424, 3.727, 15.515], [-15.062, 2.292, 15.525], [-15.085, 5.091, 15.544], [-4.414, 5.06, 15.54], [-12.44, 0.891, 15.548], [-1.729, 3.672, 15.56], [-1.752, 0.855, 15.589], [-9.773, 2.269, 15.586], [-7.988, 5.088, 16.652], [-5.337, 3.652, 16.66], [-5.328, 0.83, 16.662], [-13.336, 5.111, 16.682], [-7.979, 2.255, 16.675], [-10.663, 3.708, 16.682], [-13.32, 2.306, 16.691], [-15.974, 3.672, 16.703], [-10.66, 0.855, 16.698], [-2.67, 5.081, 16.711], [-15.967, 0.873, 16.717], [-2.66, 2.256, 16.724], [-3.59, 0.847, 18.934], [-3.594, 3.677, 18.936], [-6.239, 2.259, 18.924], [-8.9, 0.851, 18.923], [-6.244, 5.09, 18.914], [-8.902, 3.686, 18.921], [-11.571, 2.281, 18.932], [-14.231, 0.868, 18.939], [-11.578, 5.108, 18.934], [-14.236, 3.698, 18.938], [-0.899, 2.272, 18.944], [-0.898, 5.1, 18.94], [-5.334, 0.85, 21.172], [-5.334, 3.682, 21.172], [-7.996, 2.268, 21.171], [-10.658, 0.856, 21.172], [-7.996, 5.098, 21.171], [-10.658, 3.687, 21.174], [-13.324, 2.273, 21.176], [-15.996, 0.855, 21.175], [-13.324, 5.103, 21.177], [-15.997, 3.686, 21.176], [-2.663, 2.267, 21.172], [-2.663, 5.097, 21.173], [-4.43, 2.268, 22.34], [-4.429, 5.098, 22.34], [-7.094, 3.684, 22.343], [-9.755, 2.272, 22.344], [-7.094, 0.854, 22.342], [-9.754, 5.102, 22.344], [-12.418, 3.688, 22.344], [-15.09, 2.271, 22.342], [-12.418, 0.858, 22.344], [-15.09, 5.102, 22.342], [-1.757, 3.684, 22.34], [-1.757, 0.854, 22.34], [-3.525, 0.854, 23.51], [-3.525, 3.684, 23.51], [-6.192, 2.268, 23.516], [-8.852, 0.856, 23.518], [-6.192, 5.099, 23.516], [-8.853, 3.685, 23.52], [-11.514, 2.272, 23.518], [-14.181, 0.856, 23.511], [-11.513, 5.102, 23.517], [-14.182, 3.686, 23.512], [-0.85, 2.269, 23.509], [-0.849, 5.1, 23.51], [-5.292, 0.855, 25.758], [-5.29, 3.684, 25.754], [-7.944, 2.271, 25.769], [-10.595, 0.854, 25.763], [-7.944, 5.101, 25.765], [-10.596, 3.687, 25.768], [-13.249, 2.266, 25.751], [-15.913, 0.853, 25.729], [-13.244, 5.098, 25.751], [-15.922, 3.684, 25.728], [-2.618, 2.27, 25.735], [-2.616, 5.104, 25.735]]}, "structure_relaxed_in_r2scan": {"lattice_angstrom": [[0.0, 5.66, 0.0], [-16.009, 0.0, 0.0], [-0.869, -1.556, 46.93]], "species": ["Ti", "Ti", "Ti", "Ti", "Ti", "Ti", "Ti", "Ti", "Ti", "Ti", "Ti", "Ti", "N", "N", "N", "N", "N", "N", "N", "N", "N", "N", "N", "N", "Ti", "Ti", "Ti", "Ti", "Ti", "Ti", "Ti", "Ti", "Ti", "Ti", "Ti", "Ti", "Te", "Te", "Be", "Te", "Be", "Te", "Te", "Te", "Te", "Te", "Be", "Be", "Be", "Be", "Te", "Te", "Te", "Te", "Te", "Be", "Be", "Be", "Be", "Be", "Be", "Be", "Be", "Te", "Te", "Te", "Te", "Te", "Te", "Te", "Te", "Be", "Be", "Be", "Be", "Te", "Te", "Te", "Te", "Be", "Be", "Be", "Be", "Te", "Te", "Te", "Te", "Be", "Be", "Be", "Be", "Te", "Te", "Te", "Te", "Be", "Be", "Be", "Be", "Te", "Te", "Te", "Te", "Be", "Be", "Be", "Be", "Te", "Te", "Te", "Te", "Be", "Be", "Be", "Be", "Te", "Te", "Te", "Te", "Be", "Be", "Be", "Be", "Te", "Te", "Te", "Te", "Be", "Be", "Be", "Be", "Be", "Be", "Be", "Te", "Be", "Te", "Te", "Te", "Be", "Te", "Te", "Te", "Te", "Be", "Be", "N", "Ti", "Ti", "Ti", "Ti", "Ti", "Ti", "Ti", "Ti", "Ti", "Ti", "Ti", "Ti", "N", "N", "N", "N", "N", "N", "N", "N", "N", "N", "N", "N", "Ti", "Ti", "Ti", "Ti", "Ti", "Ti", "Ti", "Ti", "Ti", "Ti", "Ti", "Ti", "Al", "Al", "Al", "Al", "Al", "Al", "Al", "Al", "Al", "Al", "Al", "Al", "Ti", "Ti", "Ti", "Ti", "Ti", "Ti", "Ti", "Ti", "Ti", "Ti", "Ti", "Ti", "N", "N", "N", "N", "N", "N", "N", "N", "N", "N", "N", "N", "Ti", "Ti", "Ti", "Ti", "Ti", "Ti", "Ti", "Ti", "Ti", "Ti", "Ti", "Ti", "Al", "Al", "Al", "Al", "Al", "Al", "Al", "Al", "Al", "Al", "Al", "Al"], "cartesian_positions_angstrom": [[-15.989, 1.009, -18.965], [-15.992, 3.829, -18.963], [-2.689, 5.25, -18.934], [-13.315, 5.239, -18.911], [-2.684, 2.428, -18.919], [-13.296, 2.397, -18.894], [-10.654, 3.817, -18.888], [-7.998, 2.41, -18.876], [-8.0, 5.25, -18.869], [-5.35, 0.994, -18.886], [-5.35, 3.824, -18.884], [-10.651, 0.992, -18.881], [-0.859, 5.256, -17.829], [-0.898, 2.431, -17.789], [-14.224, 3.806, -17.758], [-11.549, 5.234, -17.743], [-6.238, 2.396, -17.699], [-14.21, 1.005, -17.748], [-8.888, 3.843, -17.717], [-3.594, 0.999, -17.748], [-3.574, 3.851, -17.743], [-6.207, 5.232, -17.667], [-8.907, 1.008, -17.675], [-11.536, 2.393, -17.66], [-15.068, 5.241, -16.601], [-1.798, 1.006, -16.685], [-15.154, 2.403, -16.627], [-12.47, 3.832, -16.574], [-9.792, 2.467, -16.536], [-1.773, 3.884, -16.613], [-7.148, 0.966, -16.526], [-4.452, 5.247, -16.529], [-9.809, 5.212, -16.509], [-4.445, 2.428, -16.524], [-7.149, 3.812, -16.52], [-12.415, 0.934, -16.472], [-0.684, 5.466, -14.548], [-2.607, 2.461, -14.478], [-8.318, 5.021, -14.466], [-13.679, 2.338, -14.44], [-11.568, 4.799, -14.465], [-6.148, 2.081, -14.36], [-10.141, 1.184, -14.17], [-8.028, 4.249, -12.121], [-4.042, 4.464, -12.03], [-11.932, 4.23, -12.042], [-5.938, 2.99, -11.979], [-9.984, 2.822, -11.916], [-13.938, 2.858, -11.919], [-2.127, 3.025, -11.78], [-15.976, 4.051, -11.747], [-6.017, 1.451, -10.059], [-13.954, 1.331, -10.034], [-9.978, 1.391, -9.994], [-2.04, 1.376, -10.004], [-7.988, 5.67, -10.058], [-11.949, 5.631, -10.003], [-4.046, 5.663, -9.965], [-0.001, 5.633, -9.962], [-13.998, 2.805, -8.031], [-6.013, 2.828, -8.017], [-2.007, 2.826, -8.013], [-9.985, 2.835, -7.996], [-7.997, 4.259, -8.034], [-11.991, 4.222, -8.011], [-4.018, 4.238, -7.988], [-16.003, 4.232, -7.963], [-14.008, 1.415, -6.004], [-10.006, 1.415, -6.004], [-6.004, 1.415, -6.004], [-2.001, 1.415, -6.004], [-12.007, 0.0, -6.004], [-8.005, 0.0, -6.004], [-4.002, 0.0, -6.004], [0.0, 0.0, -6.004], [-12.007, 4.245, -4.002], [-8.005, 4.245, -4.002], [-4.002, 4.245, -4.002], [0.0, 4.245, -4.002], [-10.006, 2.83, -4.002], [-6.004, 2.83, -4.002], [-2.001, 2.83, -4.002], [-14.008, 2.83, -4.002], [-10.006, 1.415, -2.001], [-6.004, 1.415, -2.001], [-2.001, 1.415, -2.001], [-14.008, 1.415, -2.001], [-8.005, 0.0, -2.001], [-4.002, 0.0, -2.001], [0.0, 0.0, -2.001], [-12.007, 0.0, -2.001], [-8.005, 4.245, 0.0], [-4.002, 4.245, 0.0], [0.0, 4.245, 0.0], [-12.007, 4.245, 0.0], [-6.004, 2.83, 0.0], [-2.001, 2.83, 0.0], [-14.008, 2.83, 0.0], [-10.006, 2.83, 0.0], [-6.004, 1.415, 2.001], [-2.001, 1.415, 2.001], [-14.008, 1.415, 2.001], [-10.006, 1.415, 2.001], [-4.002, 0.0, 2.001], [0.0, 0.0, 2.001], [-12.007, 0.0, 2.001], [-8.005, 0.0, 2.001], [-4.002, 4.245, 4.002], [0.0, 4.245, 4.002], [-12.007, 4.245, 4.002], [-8.005, 4.245, 4.002], [-2.001, 2.83, 4.002], [-14.008, 2.83, 4.002], [-10.006, 2.83, 4.002], [-6.004, 2.83, 4.002], [-2.001, 1.415, 6.004], [-14.008, 1.415, 6.004], [-10.006, 1.415, 6.004], [-6.004, 1.415, 6.004], [0.0, 0.0, 6.004], [-12.007, 0.0, 6.004], [-8.005, 0.0, 6.004], [-4.002, 0.0, 6.004], [-12.009, 4.16, 7.951], [-7.996, 4.26, 8.009], [-4.01, 4.282, 8.007], [-15.989, 4.238, 8.037], [-2.005, 2.866, 7.966], [-9.984, 2.832, 7.996], [-6.003, 2.856, 7.976], [-14.004, 2.771, 8.061], [-11.968, 5.553, 9.866], [-4.128, 0.225, 9.856], [-7.893, 0.153, 9.888], [-2.019, 1.461, 9.94], [-0.01, 5.66, 10.034], [-10.013, 1.337, 9.961], [-6.031, 1.662, 10.035], [-13.942, 1.272, 10.12], [-2.178, 2.884, 11.9], [-12.107, 4.027, 12.018], [-0.005, 4.146, 12.059], [-4.215, 4.848, 12.114], [-7.963, 4.929, 12.221], [-10.331, 1.746, 12.327], [-13.014, 1.85, 12.344], [-2.554, 2.136, 13.202], [-14.163, 3.685, 14.245], [-6.14, 5.092, 14.298], [-3.486, 0.845, 14.325], [-0.918, 2.247, 14.318], [-6.225, 2.25, 14.276], [-8.89, 0.887, 14.36], [-8.886, 3.626, 14.365], [-11.568, 5.223, 14.306], [-11.547, 2.302, 14.325], [-3.463, 3.607, 14.34], [-14.205, 0.882, 14.385], [-0.806, 5.128, 14.466], [-7.081, 3.669, 15.468], [-7.069, 0.844, 15.473], [-9.769, 5.1, 15.45], [-4.447, 2.242, 15.492], [-12.425, 3.739, 15.49], [-15.067, 2.284, 15.508], [-15.09, 5.093, 15.526], [-4.417, 5.062, 15.5], [-12.454, 0.904, 15.536], [-1.732, 3.677, 15.544], [-1.747, 0.855, 15.57], [-9.783, 2.277, 15.562], [-7.984, 5.092, 16.655], [-5.328, 3.67, 16.662], [-5.323, 0.831, 16.67], [-13.333, 5.113, 16.683], [-7.969, 2.263, 16.663], [-10.664, 3.718, 16.678], [-13.314, 2.32, 16.686], [-15.976, 3.675, 16.699], [-10.652, 0.855, 16.689], [-2.666, 5.086, 16.716], [-15.968, 0.874, 16.713], [-2.658, 2.264, 16.708], [-3.642, 0.848, 18.936], [-3.648, 3.686, 18.935], [-6.288, 2.258, 18.922], [-8.952, 0.851, 18.923], [-6.301, 5.091, 18.925], [-8.952, 3.685, 18.92], [-11.62, 2.28, 18.93], [-14.279, 0.877, 18.941], [-11.637, 5.103, 18.933], [-14.294, 3.7, 18.943], [-0.952, 2.275, 18.944], [-0.953, 5.1, 18.941], [-5.321, 0.854, 21.173], [-5.323, 3.684, 21.174], [-7.983, 2.27, 21.169], [-10.649, 0.859, 21.173], [-7.989, 5.101, 21.174], [-10.647, 3.687, 21.172], [-13.315, 2.276, 21.176], [-15.987, 0.856, 21.176], [-13.316, 5.106, 21.182], [-15.989, 3.688, 21.177], [-2.651, 2.271, 21.175], [-2.651, 5.1, 21.171], [-4.43, 2.27, 22.354], [-4.429, 5.1, 22.351], [-7.096, 3.686, 22.352], [-9.756, 2.272, 22.353], [-7.095, 0.855, 22.353], [-9.757, 5.103, 22.355], [-12.419, 3.689, 22.356], [-15.094, 2.272, 22.355], [-12.42, 0.86, 22.355], [-15.094, 5.102, 22.358], [-1.758, 3.686, 22.354], [-1.758, 0.856, 22.351], [-3.538, 0.856, 23.53], [-3.539, 3.688, 23.531], [-6.207, 2.271, 23.535], [-8.865, 0.858, 23.536], [-6.204, 5.101, 23.533], [-8.866, 3.686, 23.534], [-11.527, 2.272, 23.537], [-14.195, 0.858, 23.529], [-11.526, 5.103, 23.533], [-14.194, 3.685, 23.532], [-0.864, 2.272, 23.532], [-0.864, 5.103, 23.531], [-5.253, 0.853, 25.775], [-5.249, 3.683, 25.775], [-7.902, 2.274, 25.789], [-10.547, 0.851, 25.787], [-7.9, 5.103, 25.787], [-10.553, 3.683, 25.788], [-13.204, 2.267, 25.777], [-15.854, 0.862, 25.759], [-13.207, 5.096, 25.779], [-15.881, 3.689, 25.756], [-2.569, 2.276, 25.761], [-2.566, 5.107, 25.761]]}}], "notes_on_the_results": {"notes": ["in cells 1 and 2 the two interfaces together are rich in the semiconductor's anions, as the search could choose among a face's endings and add atoms; a real contact with fewer to draw on could have another barrier", "a negative interface energy may mean that the two crystals gain by reacting, or may come from where a free chemical potential was put in its range. The barrier is that of the arrangements found, and another search could give a different one", "the search could add or remove atoms at the chemical potentials given, as if from a reservoir, and the interface energy includes what that gained; had the two crystals been their only source, with pure elements left over, the same cells would give 2.18 J/m², or less if those elements reacted in turn"]}, "run_times": ["structure search with the learned potential PET-MAD, 3 runs (236 to 315 atoms): 1,619 to 2,188 s each on 16 vCPUs (AMD EPYC).", "r²SCAN relaxation in our DFT code, 2 runs (236 to 243 atoms): 509 to 915 s each on 60 vCPUs (AMD EPYC).", "r²SCAN single point in our DFT code (236 atoms): 419 s on 60 vCPUs (AMD EPYC).", "r²SCAN single point in our DFT code (243 atoms): 322 s on 60 vCPUs (AMD EPYC)."]}